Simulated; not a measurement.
{"formula": "CaF2", "space_group": "Fm-3m", "property": "relaxed structure and ground state", "method": {"name": "PBE0", "program": "dft", "in_general": "The crystal is relaxed with density functional theory in a plane-wave PAW code, using PBE0, a hybrid functional with a quarter of exact exchange, with spin. DFT starts from a learned potential's guess (PET-MAD or PET-OMat) where that lies near the starting structure, and from the starting structure too where the guess goes far. A few collinear magnetic orders are tried wherever a moment survives, and the relaxation keeps the starting symmetry unless such an order lowers it. All this is at 0 K, for perfectly ordered crystals, without zero-point energy, spin–orbit coupling, a Hubbard U or long-range dispersion forces. Here r²SCAN relaxes each crystal first and searches its magnetic orders. PBE0 then relaxes it again on a coarser k-mesh, and its energy is corrected to the usual mesh by the change that r²SCAN shows between the two. In HSE06, where we tested it, that leaves an error of about 2 meV per atom in an insulator, and up to 20 in a metal. Where both functionals give a crystal no moments and a gap of over 0.15 eV, and r²SCAN shows that the coarser mesh displaces its structure, that is corrected in the same way."}, "values": {"volume_Å3_per_atom": 13.59, "density_g_per_cm3": 3.18, "formation_energy_eV_per_atom": -4.096, "band_gap_eV": 10.13, "least_direct_gap_eV": 10.39, "magnetic_order": "none"}, "structure": {"cell": {"a": 5.464}, "sites": [["Ca", "4a", 0, 0, 0], ["F", "8c", 0.25, 0.25, 0.25]], "relaxed_in": "PBE0", "starting_structure": "a measured one from the Crystallography Open Database", "before_relaxation": {"space_group": "Fm-3m", "cell": {"a": 5.463}, "sites": [["Ca", "4a", 0, 0, 0], ["F", "8c", 0.25, 0.25, 0.25]]}}, "measured": ["Measured at 298 K: a = 5.463 Å (Schreyer et al., Journal of Applied Crystallography, 2014; COD 2300449). The relaxed volume is 0.1% larger."], "notes_on_the_results": {"notes": ["Relaxed CaF₂: space group Fm-3m, 3 atoms in the primitive cell, 13.59 Å³ per atom, 3.18 g/cm³", "Neighbours: Ca has 8 F at 2.37 Å [CaF₈ cube]. F has 4 Ca at 2.37 Å. The shortest Ca–Ca distance is 3.86 Å.", "Formation energy: −4.096 eV per atom, from fcc Ca (space group Fm-3m) and F₂ molecules.", "Magnetism: no moments.", "r²SCAN had relaxed the crystal to 13.41 Å³ per atom.", "Band gap (PBE0): 10.13 eV, indirect, from X to Γ. The least direct gap is 10.39 eV, at Γ. On this structure r²SCAN's gap is 7.95 eV, and its least direct gap is 8.21 eV."]}, "run_times": {"this_calculation": ["r²SCAN single point, 4 runs (3 atoms): from 1 s to 2 s (both of those: 1,024 k-points) on 4 vCPUs (Intel Xeon), summing to 6 s.", "r²SCAN relaxation (3 atoms, 6×6×6 k-mesh, 4 steps): 2 s on 4 vCPUs (Intel Xeon).", "PBE0 relaxation (3 atoms, 4×4×4 k-mesh, 4 steps): 10 s on 16 vCPUs (Intel Xeon).", "r²SCAN single point with band energies, 2 runs (3 atoms, 6×6×6 k-mesh): 1 s (bands at 12 k-points) and 3 s (bands at 68 k-points) on 4 vCPUs (Intel Xeon).", "PBE0 single point with band energies (3 atoms, 5×5×5 k-mesh, bands at 1 k-point): 2 s on 16 vCPUs (Intel Xeon).", "Together these used 4.0 vCPU-minutes."]}}